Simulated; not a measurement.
{"formula": "C6H18Mn2O16", "space_group": "P-1", "property": "refractive index and optical absorption", "method": {"name": "r²SCAN+U+rVV10 by independent particles, moved to HSE06's gap, without excitons, local fields, phonons or spin–orbit coupling", "program": "dft", "known_error": "We have no test on magnets, and in our tests on 54 other crystals with direct gaps over 1.2 eV, it missed the refractive index measured below the gap by 3% on average."}, "notes": ["In a magnet one shift for all transitions is crude, and those within an ion's own shell, which colour many such crystals, are missing.", "The onsets share the error of HSE06's gap. We have no test on such salts of divalent manganese, and in our tests on ten ionic halides without moments, to which it gave 4 to 6 eV, HSE06 was 1.1 to 2.6 eV narrower than the measured band gap.", "Coordinates of k are in the reciprocal axes of the conventional cell.", "The remaining notes are on the crystal's structure and ground state.", "In our tests on oxides of divalent Mn or Ni, the gap in r²SCAN with a U was mostly too narrow, by up to 1.8 eV.", "r²SCAN+U+rVV10 can choose the wrong magnetic order, or give one to a crystal that really has none."], "caution": "The crystal's structure or ground state is in some doubt; see the notes after the results.", "values": {"refractive_index_at_long_wavelengths": 1.58, "electronic_permittivity": 2.49, "refractive_index_at_589_nm": 1.59, "refractive_index_at_589_nm_by_polarisation": {"at 22° from a": 1.52, "at 37° from b": 1.59, "at 17° from c": 1.67}, "birefringence_at_long_wavelengths": 0.135, "birefringence_at_589_nm": 0.143, "abbe_number": 57, "onset_of_direct_absorption_at_1_per_μm_eV": 5.08, "onset_above_band_gap_eV": 0.15, "onset_of_direct_absorption_at_10_per_μm_eV": 6.42, "direct_absorption_at_589_nm_per_μm": 0, "efficiency_of_an_ideal_solar_cell_0.5_μm_thick_by_direct_absorption_percent": 0.0}, "structure": {"cell": {"a": 6.147, "b": 7.907, "c": 8.022, "alpha": 108.86, "beta": 96.23, "gamma": 96.41}, "sites": [["Mn", "2i", 0.1946, 0.2394, 0.3018], ["H", "2i", 0.0529, 0.0575, 0.6806], ["H", "2i", 0.0153, 0.4087, 0.6224], ["H", "2i", 0.1575, 0.8725, 0.2562], ["H", "2i", 0.1776, 0.7438, 0.9143], ["H", "2i", 0.2049, 0.9393, 0.9029], ["H", "2i", 0.2214, 0.3166, 0.652], ["H", "2i", 0.3526, 0.7662, 0.6823], ["H", "2i", 0.3828, 0.6544, 0.4882], ["H", "2i", 0.4383, 0.5558, 0.8368], ["C", "2i", 0.2658, 0.5521, 0.1459], ["C", "2i", 0.3386, 0.2558, 0.9462], ["C", "2i", 0.4432, 0.452, 0.055], ["O", "2i", 0.1069, 0.9808, 0.3315], ["O", "2i", 0.1516, 0.3767, 0.5745], ["O", "2i", 0.1597, 0.8091, 0.8291], ["O", "2i", 0.1877, 0.6671, 0.0921], ["O", "2i", 0.207, 0.5103, 0.2773], ["O", "2i", 0.2805, 0.1548, 0.0341], ["O", "2i", 0.3149, 0.2035, 0.7802], ["O", "2i", 0.4618, 0.741, 0.6001]], "relaxed_in": "r²SCAN+U+rVV10 (U = 1.7 eV on Mn)", "starting_structure": "a measured one from the Crystallography Open Database"}, "ground_state": {"method": "r²SCAN+U+rVV10", "program": "dft", "energy_above_hull_meV_per_atom": 49, "magnetic_order": "ferromagnetic", "kind_of_order_is_decided_in_this_method": false}, "notes_on_the_results": {"notes": ["Every transition is moved up by 1.24 eV, which makes the least direct gap 5.00 eV, as in HSE06. The band gap in HSE06 is 4.93 eV, and without a phonon or the flip of a spin nothing is absorbed between the two.", "The transition across r²SCAN+U+rVV10's least direct gap, at a point near k = (0.36, −0.2, 0.37), is weak: its Kane energy 2|p|²/m is 0.02 eV, as a mean over polarisations. The first transition at that point whose mean Kane energy is 1 eV or more lies 2.90 eV higher.", "Some polarisation reaches 1 per μm at 5.01 eV, and at 5.16 eV all of them do, a spread of 0.15 eV. The first polarisation lies at 40° from b and the last at 30° from b, 56° apart.", "Up to 12 eV, the mean ε₂, smoothed by 0.1 eV, has a peak of 2.2 at 8.3 eV.", "The remaining notes are on the crystal's structure and ground state.", "The magnetic order is undecided, since the lowest states are too close to rank with confidence.", "The gap depends on the order: in r²SCAN+U+rVV10 and on the same k-points, another state, with opposed spins and no net moment, has a gap that is 0.06 eV wider."]}, "run_times": {"this_property": ["HSE06 single point with band energies (42 atoms, 18 k-points, bands at 7 k-points, spin-polarised): 67 s on 16 vCPUs (AMD EPYC).", "r²SCAN+U+rVV10 single point with independent-particle optics (42 atoms, 120 k-points, 60-point k-mesh for the optics, 193 bands, k·p interpolation between the k-points, spin-polarised): 97 s on 16 vCPUs (AMD EPYC).", "r²SCAN+U+rVV10 single point with independent-particle optics (42 atoms, 120 k-points, 1 k-point for the optics, 71 empty bands, spin-polarised): 86 s on 16 vCPUs (AMD EPYC).", "Together these used 67 vCPU-minutes."]}}